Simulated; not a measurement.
{"formula": "PbMnNpO5", "space_group": "P-1", "property": "magnetic ground state among collinear orders", "method": {"name": "r²SCAN+U (U = 1.7 eV on Mn and 1 eV on Np)", "program": "dft", "known_error": "On oxides and halides with a U in our tests, it told rightly whether a magnet has a net moment or is an antiferromagnet in 158 of 184, missed measured ordered moments by 0.3 μB on average, and gave an order to 10 of 11 that really have none."}, "notes": ["The moments are spins alone, and a site's is that within a sphere whose radius is about 0.4 of its atom's shortest bond.", "A label such as Np2 counts that element's sites, in the structure's order.", "The values with spin–orbit coupling rest on a further run, with no atom moved and the spins started along c. All the others leave it out. A small change in an actinide's spin doesn't show that the coupling matters little.", "The moments on neptunium are the spins alone, without the orbital moment, which opposes the spin and is usually as large or larger. The real moments on neptunium, and their order, may be quite different, or they may vanish.", "In our tests on oxides, the gap in r²SCAN with a U missed measured ones by 0.5 eV on average, and was about as often too wide as too narrow.", "With spin–orbit coupling a gap in r²SCAN+U is usually too narrow, so it needn't be nearer the real one than the gap without."], "caution": "Some of these results are doubtful; see the notes after them.", "values": {"magnetic_order": "ferromagnetic", "kind_of_order_is_decided_in_this_method": true, "net_moment_μB_per_formula_unit": 6.0, "magnetisation_T": 0.56, "site_moments_μB": {"Mn": 3.98, "Np2": 1.18, "Np1": 1.18, "O2": -0.06, "O5": -0.05, "O3": -0.06, "O1": -0.05}, "with_spin_orbit": {"sizes_of_spin_moments_μB": {"Mn": 3.98, "Np": 1.1}, "net_spin_moment_μB_per_formula_unit": 5.94}, "without_it_on_the_same_k_points": {"sizes_of_spin_moments_μB": {"Mn": 3.98, "Np": 1.18}, "net_spin_moment_μB_per_formula_unit": 6.0}, "list_of_orders_from_another_structure_or_filling": [{"order": "parallel spins", "energy_meV_per_magnetic_atom": 0}, {"order": "spins opposed in half of the Mn–Np pairs at 3.63 Å, none at 3.77 Å, all of the Np–Np pairs at 4.07 Å and half of the Mn–Mn pairs at 4.22 Å", "energy_meV_per_magnetic_atom": 10.7}, {"order": "spins opposed in 1/4 of the Mn–Np pairs at 3.63 Å, 1/4 at 3.77 Å, half of the Np–Np pairs at 4.07 Å and half of the Mn–Mn pairs at 4.22 Å", "energy_meV_per_magnetic_atom": 15.8}, {"order": "spins opposed in half of the Mn–Np pairs at 3.63 Å, all at 3.77 Å, all of the Np–Np pairs at 4.07 Å and half of the Mn–Mn pairs at 4.22 Å (0.9 μB on Np)", "energy_meV_per_magnetic_atom": 47}, {"order": "Mn opposed to Np (spins opposed in all of the Mn–Np pairs at 3.63 Å, all at 3.77 Å, none of the Np–Np pairs at 4.07 Å and none of the Mn–Mn pairs at 4.22 Å) (0.8 μB on Np)", "energy_meV_per_magnetic_atom": 58}]}, "structure": {"cell": {"a": 5.926, "b": 6.326, "c": 7.954, "alpha": 100.39, "beta": 110.08, "gamma": 108.38}, "sites": [["Pb", "2i", 0.081, 0.4432, 0.7575], ["Mn", "2i", 0.3984, 0.0307, 0.7077], ["Np", "1a", 0, 0, 0], ["Np", "1h", 0.5, 0.5, 0.5], ["O", "2i", 0.2058, 0.8507, 0.1718], ["O", "2i", 0.2068, 0.3519, 0.2238], ["O", "2i", 0.2699, 0.093, 0.9089], ["O", "2i", 0.2701, 0.6949, 0.5425], ["O", "2i", 0.2926, 0.2511, 0.5749]], "relaxed_in": "r²SCAN+U (U = 1.7 eV on Mn and 1 eV on Np)", "starting_structure": "a calculated one from the Alexandria database"}, "ground_state": {"method": "r²SCAN+U", "program": "dft", "energy_above_hull_meV_per_atom": 108}, "notes_on_the_results": {"notes": ["By their coarse meshes of k-points, the list's energies can be several meV off.", "The runs in the list of orders had another structure, spin state or filling of the orbitals than the ground state, so their energies don't measure the coupling of its spins.", "The crystal's relaxation began in space group C2/c with 16 atoms in the primitive cell, and didn't keep that symmetry.", "The pairs that O bridges at over 140° are Mn–O–Np at 3.83 Å (149°).", "This is the lowest state found from 18 collinear starts. The list's distances and energies, per Mn or Np atom, are from rougher runs with fewer k-points, on the structure to which parallel spins first relaxed. With the two compared states relaxed and with the full k-points, the best other state lies 6.9 meV per Mn or Np atom higher. The gap depends on the magnetic order: on the k-points of the final runs in r²SCAN+U, an order with opposed spins at +6.9 meV per Mn or Np atom has a gap about 0.3 eV wider than the given order's. The list leaves out further states, from +16.0 up.", "Parallel spins gain 68 meV per Mn or Np atom by a distortion that changes the crystal's symmetry, to which an opposed order led, and the comparison allows for that. Much of that gain may come from another filling of the f orbitals, and not from the atoms' moves.", "The electrons with a U may settle in several states, and this is the lowest that a search found in this cell. The orbitals with a U have less symmetry than the starting structure, and the atoms were free to follow. An order of f orbitals can distort a crystal far more here than it really does."]}}